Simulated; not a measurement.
{"formula": "Sc3AlC", "space_group": "Pm-3m", "property": "surface energy and work function", "of": {"face": "(1 1 1)", "termination": "half a plane of C, with Sc3Al at 1.30 Å beneath it as cut"}, "method": {"name": "r²SCAN on a slab", "program": "dft", "known_error": "In our r²SCAN tests, work functions were 0.2 eV too low on average and up to 0.7 (37 faces of 16 crystals), and five elements' mean surface energies within 21% of measurement; compounds' are untested."}, "notes": ["The surface stress is rough: in our test on one face of a metal, it went from 0.8 to 1.9 N/m with the mesh and the thickness.", "The cut leaves half of one plane on each side, and a face that ends in a whole plane can have very different values.", "The cut breaks 17.1 Sc–Al (3.18 Å), 17.1 Sc–Sc (3.18 Å) and 8.5 Sc–C (2.25 Å) bonds per nm², for the two new faces together.", "The slab is bare and stoichiometric. A learned potential (PET-OMat) chose its cut and starting positions, from which r²SCAN relaxed it. A reconstruction may have been missed, and no other thickness was tried."], "structure": {"cell": {"a": 4.502}, "sites": [["Sc", "3c", 0, 0.5, 0.5], ["Al", "1a", 0, 0, 0], ["C", "1b", 0.5, 0.5, 0.5]], "relaxed_in": "r²SCAN", "starting_structure": "a calculated one from the Materials Project", "slab": {"atoms": 60, "thickness_A": 15.6, "surface_cell": {"a": 6.37, "b": 11.03, "gamma": 90.0}}}, "values": {"surface_energy_J_per_m2": 2.2, "work_function_eV": 4.32, "tensile_surface_stress_averaged_over_directions_N_per_m": -0.1, "outer_atoms_move_out_from_slab_middle_A": {"C": -0.28}}, "ground_state": {"method": "r²SCAN", "program": "dft", "energy_above_hull_meV_per_atom": 0, "magnetic_order": "none"}, "notes_on_the_results": {"notes": ["Another cut of this face gives 2.27 J/m², as the mean of its two sides."]}, "run_times": {"this_property": ["The learned potential PET-OMat, first guess at the structure, which DFT may not use (5 atoms): 6 s on 4 vCPUs (AMD EPYC).", "The learned potential PET-OMat, screening and relaxations of candidate slabs, 3 runs (at most 112 atoms): from 26 s (1 face) to 1.9 min (7 faces) on 16 vCPUs (AMD EPYC), summing to 2.9 min.", "r²SCAN relaxation in a fixed cell, 4 runs (cell with vacuum): from 12 s (15 atoms, 64 k-points, 4 steps) to 88 s (60 atoms, 24 k-points, 5 steps) on 16 vCPUs (AMD EPYC), summing to 2.9 min.", "r²SCAN single point, 4 runs: from 12 s (5 atoms, 2,160 k-points) to 29 s (5 atoms, 2,268 k-points) on 4 vCPUs (AMD EPYC), summing to 92 s.", "r²SCAN single point, 4 runs: from 27 s (30 atoms, 81 k-points, cell with vacuum) to 50 s (60 atoms, 45 k-points, cell with vacuum) on 16 vCPUs (AMD EPYC), summing to 2.3 min.", "Together these used 2.3 vCPU-hours.", "These runs were for 4 cuts of its faces together."]}}